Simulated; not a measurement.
{"formula": "LaMn2Si2", "space_group": "I4/mmm", "property": "electric field gradients and quadrupole couplings", "method": {"name": "r²SCAN", "program": "dft", "known_error": "In our tests on 74 crystals, none a known magnet or with a U, 83 quadrupole couplings lay typically 10% from the measured ones, but small ones can be far off, and in four salts with nearly degenerate d orbitals Fe's Mössbauer splittings were mostly 1.6 to 3 times too large."}, "notes": ["The gradients are for atoms at rest. Vzz is the tensor's principal value of largest size. A coupling is the size of eQVzz/h, for the isotope's tabulated quadrupole moment Q (Stone, IAEA, INDC(NDS)-0833, 2021).", "The gradients are those of the magnetic state, whose order, uneven filling of the orbitals or slight distortion can give a site a gradient or an asymmetry that the structure's symmetry forbids. Where it makes a site's atoms differ, the largest is given. An NQR line leaves out the hyperfine field of that order, which would split it.", "The remaining notes are on the crystal's structure and ground state.", "r²SCAN can give a metal moments that are too large, or that the real one lacks, and can choose the wrong order.", "r²SCAN's large moments on Mn made several metals' volumes over 5% too large in our tests."], "caution": "Some of these results are doubtful; see the notes after them.", "structure": {"cell": {"a": 4.197, "c": 10.499}, "sites": [["La", "2a", 0, 0, 0], ["Mn", "4d", 0, 0.5, 0.25], ["Si", "4e", 0, 0, 0.3812]], "relaxed_in": "r²SCAN", "starting_structure": "a measured one from the Crystallography Open Database"}, "values": {"sites": {"La": {"Vzz_1e21_V_per_m2": 0.82, "asymmetry": 0.0, "isotope": "139La", "quadrupole_coupling_size_MHz": 4.11, "highest_NQR_line_MHz": 0.881}, "Mn": {"Vzz_1e21_V_per_m2": -0.33, "asymmetry": 0.0, "Vzz_axis": "along c", "isotope": "55Mn", "quadrupole_coupling_size_MHz": 2.62, "highest_NQR_line_MHz": 0.785}, "Si": {"Vzz_1e21_V_per_m2": 3.19, "asymmetry": 0.0}}}, "ground_state": {"method": "r²SCAN", "program": "dft", "energy_above_hull_meV_per_atom": 0, "magnetic_order": "antiferromagnetic"}, "notes_on_the_results": {"notes": ["By Löwdin's projections, Mn's d orbitals hold 5.61 electrons, and dxy + dx²−y² − (dxz + dyz)/2 − dz² is −0.06, with z along the axis of Vzz. These counts move charge from anions to cations, so they compare only between sites with like neighbours, and to about 0.03 electron. A positive imbalance makes Vzz more positive, but uneven p orbitals, which aren't counted, often outweigh it.", "At La and Si, a coarser mesh of k-points may change the gradient by up to a quarter, or by 0.04 × 10²¹ V/m² where it is small.", "The remaining notes are on the crystal's structure and ground state.", "Learned potentials relaxed some other structures of this formula and put them higher, and DFT didn't calculate them, so one may still be lower."]}, "run_times": {"this_property": ["r²SCAN single point with electric field gradients (5 atoms, 4,608 k-points, spin-polarised): 18 s on 16 vCPUs (AMD EPYC).", "r²SCAN single point with electric field gradients (5 atoms, 1,944 k-points, spin-polarised): 24 s on 4 vCPUs (AMD EPYC).", "r²SCAN single point (5 atoms, 1,152 k-points, spin-polarised): 17 s on 4 vCPUs (AMD EPYC).", "Together these used 7.5 vCPU-minutes."]}}